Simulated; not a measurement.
{"formula": "BaSrSb2", "space_group": "Cm", "property": "Mössbauer parameters", "of": {"nucleus": "121Sb"}, "method": {"name": "r²SCAN+rVV10", "program": "dft", "known_error": "In our tests its isomer shifts missed 16 measured ones by 0.5 mm/s on average, and its quadrupole couplings missed 83 measured ones of various elements, three of them Sb's, by 10% in the median."}, "notes": ["The parameters are for atoms at rest. Velocities are for the γ ray of 37.13 keV. The coupling is eQVzz, for the ground level's tabulated quadrupole moment Q of −543 mb (Stone, IAEA, INDC(NDS)-0833, 2021). A site's number counts its element's sites in the structure's order.", "The isomer shift is against InSb, from the density at the nucleus by a straight line that is fitted to the measured shifts of 16 sites. In our tests that line put InSb itself at +0.47 mm/s, and not at zero. How well it ranks similar crystals hasn't been tested.", "Spin–orbit coupling is left out, which can move the gradients at and beside Sb. In our tests it moved some heavy elements' by next to nothing, and Bi's in Bi₂Se₃ by over half."], "caution": "The crystal's structure or ground state is in some doubt; see the notes after the results.", "values": {"sites": {"Sb1": {"isomer_shift_mm_per_s": 0.48, "quadrupole_coupling_mm_per_s": -19.42, "Vzz_1e21_V_per_m2": 44.3, "asymmetry": 0.03, "Vzz_axis": "towards a neighbouring Sb"}, "Sb2": {"isomer_shift_mm_per_s": 0.47, "quadrupole_coupling_mm_per_s": -18.6, "Vzz_1e21_V_per_m2": 42.4, "asymmetry": 0.01, "Vzz_axis": "towards a neighbouring Sb"}}, "mean_isomer_shift_mm_per_s": 0.48}, "structure": {"cell": {"a": 12.438, "b": 4.753, "c": 5.118, "beta": 100.56}, "sites": [["Ba", "2a", 0, 0, 0], ["Sr", "2a", 0.253, 0, 0.4894], ["Sb", "2a", 0.5336, 0, 0.5316], ["Sb", "2a", 0.7242, 0, 0.9464]], "relaxed_in": "r²SCAN+rVV10", "starting_structure": "a calculated one from the Alexandria database"}, "ground_state": {"method": "r²SCAN+rVV10", "program": "dft", "energy_above_hull_meV_per_atom": 86, "magnetic_order": "none"}, "notes_on_the_results": {"notes": ["By Löwdin's projections, Sb1's valence shell holds 1.54 s and 3.72 p electrons, of which the p orbital along the axis of Vzz holds 0.94 electrons, and the two across it 1.39 each on average; Sb2's valence shell holds 1.54 s and 3.74 p electrons, of which the p orbital along the axis of Vzz holds 0.93 electrons, and the two across it 1.40 each on average. These counts move charge from anions to cations, so they compare only between sites with like neighbours, and to about 0.03 electron. In our tests such counts followed large changes of a gradient, but not always those of about 10%. In a few test crystals an s electron was worth about −19 mm/s of shift, and a p electron +1.", "The remaining notes are on the crystal's structure and ground state.", "Another structure of this formula, one from OQMD in space group P-62m, lies 72 meV per atom below the crystal."]}, "run_times": {"this_property": ["r²SCAN+rVV10 single point with electric field gradients, 2 runs (4 atoms): 41 s (3,072 k-points) and 99 s (7,680 k-points) on 16 vCPUs (Intel Xeon).", "r²SCAN+rVV10 single point (4 atoms, 1,536 k-points): 12 s on 16 vCPUs (AMD EPYC).", "Together these used 41 vCPU-minutes."]}}